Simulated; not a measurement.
{"formula": "TbAuSn", "space_group": "P6_3mc", "property": "Mössbauer parameters", "of": {"nucleus": "197Au"}, "method": {"name": "r²SCAN", "program": "our DFT code", "known_error": "Those of linear gold(I) were 11 to 38% too small, and those of square-planar gold(III) up to 1.9 mm/s off, most of all where the measured one is near zero."}, "notes": ["Spin–orbit coupling is left out, which can move the gradients at and beside Au and Sn. In our tests it moved some heavy elements' by next to nothing, and Bi's in Bi₂Se₃ by over half.", "The line was fitted to shifts from −1.47 to +2.45 mm/s, so one outside that range may be further off.", "The remaining notes are on the crystal's structure and ground state.", "A real form can lie above another if it is made at high pressure or temperature. DFT can also misrank two forms, as r²SCAN puts rutile above anatase, and hcp Co above bcc.", "Tb is calculated as trivalent, with its 4f electrons held in the core, so their moment and levels are left out. Its PAW file is pslibrary's, regenerated with an added f projector that was set by agreement with VASP.", "The ground state's values with spin–orbit coupling are our DFT code's without it, plus the changes that VASP finds in r²SCAN, since our DFT code can't add it with our PAW files that hold 4f electrons in the core."], "values": {"sites": {"Au": {"isomer_shift_mm_per_s": null, "quadrupole_splitting_mm_per_s": 0.4, "Vzz_1e21_V_per_m2": 3.77, "asymmetry": 0, "Vzz_axis": "along c (towards a neighbouring Sn)"}}}, "structure": {"cell": {"a": 4.673, "c": 7.479}, "sites": [["Tb", "2a", 0, 0, 0], ["Au", "2b", "1/3", "2/3", 0.1701], ["Sn", "2b", "1/3", "2/3", 0.7741]], "relaxed_in": "r²SCAN", "starting_structure": "a calculated one from the Materials Project"}, "ground_state": {"method": "r²SCAN", "program": "our DFT code", "energy_above_hull_meV_per_atom": 52, "magnetic_order_without_4f_moments": "none"}, "notes_on_the_results": {"notes": ["The parameters are for atoms at rest. Velocities are for the γ ray of 77.3 keV. The splitting has the sign of eQVzz, for the ground level's tabulated quadrupole moment Q of +547 mb (Stone, IAEA, INDC(NDS)-0833, 2021).", "At Au the isomer shift comes out as +3.27 mm/s.", "By Löwdin's projections in our DFT code, Au's d orbitals hold 9.58 electrons, and dxy + dx²−y² − (dxz + dyz)/2 − dz² is −0.06, with z along the axis of Vzz. These counts move charge from anions to cations, so they compare only between sites with like neighbours, and to about 0.03 electron. A positive imbalance makes Vzz more positive, but uneven p orbitals, which aren't counted, often outweigh it.", "The isomer shift is against a source in Pt, from the density at the nucleus by a straight line that is fitted to the measured shifts of 12 sites. It misses those by nearly a fifth of their range, so the shift isn't given as a value. Any hyperfine field from the 4f moments of Tb is left out.", "The remaining notes are on the crystal's structure and ground state.", "The crystal lies 52 meV per atom above another structure of this formula, one built by analogy with a form of GdAuSn, in space group F-43m."]}, "run_times": {"this_property": ["Our DFT code, r²SCAN single point with electric field gradients (6 atoms, 3,300 k-points): 43 s on 4 vCPUs (Intel Xeon).", "Our DFT code, r²SCAN single point with electric field gradients on a coarser k-mesh as a check (6 atoms, 1,764 k-points): 42 s on 4 vCPUs (Intel Xeon).", "Our DFT code, r²SCAN single point (6 atoms, 847 k-points): 19 s on 4 vCPUs (AMD EPYC).", "Together these used 6.9 vCPU-minutes."]}}